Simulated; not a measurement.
{"material": "amorphous Si₁₂Sb₁₀As₇Te₇₁", "family": "chalcogenide glasses", "design": {"Ge": 0, "As": 7, "Sb": 10, "Si": 12, "Ga": 0, "chalcogens": {"Te": 100}}, "nominal_atomic_percent": {"Si": 12, "Sb": 10, "As": 7, "Te": 71.0}, "method": "A learned potential (a NEP fitted to r²SCAN-D3) cooled 16 melts of about 400 atoms from 1400 K at 0.5 K/ps in LAMMPS. The melts were cooled under 0.1 GPa, which was then released. The densities and neighbours are the potential's, at 300 K, over the 16 that stayed amorphous. The mean coordination counts an atom's neighbours, which lie within 1.18 times the sum of the covalent radii. The neighbours are counted in the same way. The rest are means over small cells, which the potential quenched faster. r²SCAN-D3 in the DFT code relaxed the atoms without spin, in a cell whose volume the potential had set, and HSE06 was run on the result. A gap lies between a cell's highest filled and lowest empty levels at Γ. The gap without tail states leaves about four orbitals per hundred atoms out of each band. The formation energy is from the elements' crystals, with no correction. The quench is many orders of magnitude faster than any real melt's, and the glass has no hydrogen or pores, so a deposited film may be denser or lighter. This composition may crystallise or unmix when it is really melted. In tests r²SCAN-D3 lowered the potential's resting cells by 20 to 75 meV/atom, so the potential's structures are approximate. No glass with Sb and without Ge was compared with measurements. In such selenides this potential has given Sb four Se at 2.72 Å, where measured Ge–Ga–Sb–Se glasses have three at 2.58 Å, so this network may be its artefact.", "check_against_measurements": {"summary": "This method's density was compared with 44 bulk chalcogenide glasses. It was 5% low on average and 12% low at worst, and a change between any two was off by 4.4% (root mean square). Between like glasses of one series it did no better than keeping the volume of an atom constant. The error follows the composition, for a reason that is unchecked. Ge–As–Se glasses with at most 25% Ge and at least 60% Se were 6 to 10% too light and GeS₂ 12%, while selenides with 33 to 40% Ge were within 2%, glasses with Ga within about 3%, and tellurides 0 to 5% too light. The number density is the same quantity over the known mean mass, so it has the same errors. No deposited film was compared, and nor was any gap, formation energy or coordination number.", "properties": {"density": {"bar": "met", "least_change_taken_as_resolved": "13%"}, "number density": {"bar": "met", "least_change_taken_as_resolved": "13%"}}}, "density_g_per_cm3": {"mean": 5.253, "standard_error": 0.008}, "atoms_per_nm3": {"mean": 28.399, "standard_error": 0.041}, "mean_coordination": {"mean": 2.647, "standard_error": 0.007}, "formation_energy_ev_per_atom": {"mean": 0.048, "standard_error": 0.002}, "r2scan_gap_ev": {"mean": 0.38, "standard_error": 0.076}, "r2scan_gap_without_tail_states_ev": {"mean": 1.018, "standard_error": 0.023}, "hse06_gap_ev": {"mean": 0.576, "standard_error": 0.105}, "hse06_gap_without_tail_states_ev": {"mean": 1.341, "standard_error": 0.024}, "each_glass_density_g_per_cm3": [5.191, 5.237, 5.257, 5.277, 5.251, 5.269, 5.264, 5.228, 5.321, 5.227, 5.241, 5.246, 5.297, 5.233, 5.237, 5.269], "neighbours": {"As": {"As": {"number": 0.317, "distance_angstrom": 2.522}, "Sb": {"number": 0.069, "distance_angstrom": 2.761}, "Si": {"number": 0.609, "distance_angstrom": 2.411}, "Te": {"number": 2.049, "distance_angstrom": 2.68}}, "Sb": {"As": {"number": 0.048, "distance_angstrom": 2.761}, "Sb": {"number": 0.003, "distance_angstrom": 2.891}, "Si": {"number": 0.005, "distance_angstrom": 2.677}, "Te": {"number": 3.611, "distance_angstrom": 2.95}}, "Si": {"As": {"number": 0.355, "distance_angstrom": 2.411}, "Sb": {"number": 0.004, "distance_angstrom": 2.677}, "Si": {"number": 0.138, "distance_angstrom": 2.365}, "Te": {"number": 3.503, "distance_angstrom": 2.541}}, "Te": {"As": {"number": 0.202, "distance_angstrom": 2.68}, "Sb": {"number": 0.509, "distance_angstrom": 2.95}, "Si": {"number": 0.592, "distance_angstrom": 2.541}, "Te": {"number": 0.932, "distance_angstrom": 2.906}}}, "small_cells": {"asked": 6, "relaxed": 6, "with_hse06": 6, "whose_relaxation_ended_early": 0, "with_crystalline_order": 0}, "run_times": ["a learned potential's quench at 0.5 K/ps in LAMMPS, 4 melts to a run, 4 runs (400 atoms): 3,727 to 5,617 s each on 4 vCPUs (AMD EPYC, Intel Xeon).", "a learned potential's quench of 6 small cells in LAMMPS (82 atoms): 229 s on 4 vCPUs (AMD EPYC).", "r²SCAN-D3 relaxation, 6 runs (80 to 83 atoms): 298 to 643 s each on 16 vCPUs (AMD EPYC, Intel Xeon).", "r²SCAN-D3 single point, 6 runs (80 to 83 atoms): 14 to 21 s each on 16 vCPUs (AMD EPYC, Intel Xeon).", "HSE06 single point, 6 runs (80 to 83 atoms): 29 to 51 s each on 16 vCPUs (AMD EPYC, Intel Xeon)."]}